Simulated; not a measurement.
{"formula": "Ag2PdO2", "space_group": "Immm", "property": "relaxed structure and ground state", "method": {"name": "AM05", "program": "VASP 6.6.1", "in_general": "The crystal is relaxed with density functional theory in VASP, a plane-wave PAW code, using AM05, a GGA functional, with spin. DFT starts from a learned potential's guess (PET-MAD or PET-OMat) where that lies near the starting structure, and from the starting structure too where the guess goes far. A few collinear magnetic orders are tried wherever a moment survives, and the relaxation keeps the starting symmetry unless such an order lowers it. All this is at 0 K, for perfectly ordered crystals, without zero-point energy, spin–orbit coupling, a Hubbard U or long-range dispersion forces. VASP gives the energies, forces and stresses, and our own optimiser moves the atoms and the cell, with the stress corrected for the finite cutoff."}, "structure": {"cell": {"a": 2.982, "b": 4.491, "c": 10.021}, "sites": [["Ag", "4i", 0, 0, 0.3611], ["Pd", "2a", 0, 0, 0], ["O", "4j", 0.5, 0, 0.138]], "relaxed_in": "AM05", "starting_structure": "a measured one from the Crystallography Open Database", "before_relaxation": {"space_group": "Immm", "cell": {"a": 3.008, "b": 4.555, "c": 9.898}, "sites": [["Ag", "4i", 0, 0, 0.3576], ["Pd", "2a", 0, 0, 0], ["O", "4j", 0.5, 0, 0.1373]]}}, "values": {"volume_Å3_per_atom": 13.42, "density_g_per_cm3": 8.76, "band_gap_eV": 0.0, "magnetic_order": "none"}, "measured": ["Measured at an unlisted temperature: a = 3.008 Å, b = 4.555 Å and c = 9.898 Å (Schreyer and Jansen, Solid State Sciences, 2001; COD 1509691). The relaxed volume is 1.0% smaller. In the measured cell, the relaxed fractional coordinates put every atom within 0.04 Å of its measured place."], "notes_on_the_results": {"notes": ["Relaxed Ag₂PdO₂: space group Immm, 5 atoms in the primitive cell, 13.42 Å³ per atom, 8.76 g/cm³", "Neighbours: Ag has 4 O (2 at 2.25 and 2 at 2.69 Å, the nearest two 180° apart), 3 Ag (1 at 2.78 and 2 at 2.98 Å) and 4 Pd at 3.03 Å. Pd has 4 O at 2.03 Å, 2 Pd at 2.98 Å and 8 Ag at 3.03 Å. O has 2 Pd at 2.03 Å (94° apart) and 4 Ag (2 at 2.25 and 2 at 2.69 Å).", "The strongest bonds, judged by their lengths, form layers, but the longer bonds between those, of which the shortest is Ag–O at 2.69 Å, add up to enough for the network to count as three-dimensional.", "Elemental O couldn't be calculated in AM05, so there is no formation energy.", "Magnetism: no moments. No lower state came from starting with parallel spins.", "Band gap (AM05): none, as the valence and conduction bands overlap, by at least 0.05 eV. The density of states at the Fermi level, averaged over about 0.1 eV, is 0.05 per eV per atom."]}, "run_times": {"this_calculation": ["VASP, AM05 single point, 3 runs (5 atoms, light settings): from 17 s (64 k-points, spin-polarised) to 33 s (432 k-points) on 16 vCPUs, summing to 80 s.", "The learned potential PET-OMat, finite-difference Hessian to precondition DFT's relaxation, 2 runs (5 atoms): 8 to 9 s each on 4 vCPUs (AMD EPYC).", "VASP, AM05 relaxation, 2 runs (5 atoms): 74 s (320 k-points, 4 steps) and 1.7 min (800 k-points, 3 steps) on 16 vCPUs (Intel Xeon).", "VASP, AM05 single point with band energies (5 atoms, 648 k-points, bands at 1,238 k-points): 3.0 min on 16 vCPUs (Intel Xeon).", "Together these used 2.0 vCPU-hours."]}}